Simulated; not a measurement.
{"what": "One Ne atom of 25 eV hits bare Cu(111), along the normal, as an ion from a plasma would", "aimed_at": "point 1 of an evenly scattered sequence", "series": "Other records change one of the energy, the projectile, the angle, the aim and the surface.", "method": "Born–Oppenheimer dynamics on r²SCAN forces from plane-wave PAW DFT in VASP, at a cutoff of 400 eV, with the PAW files Cu and Ne_GW, the Γ point, Gaussian smearing of 0.2 eV and no dipole correction. Our script moved the atoms by velocity Verlet, with a varying time step. The slab was relaxed in r²SCAN, to forces of 0.03 eV/Å, and starts at rest, with no thermal or zero-point motion. The Ne arrives as a neutral atom with 25 eV far from the surface, and stands for an ion that has been neutralised on its way in. The atoms at the slab's back are on weak springs, with friction and a mass of at least 16 daltons, so that they take up the shock as a deep solid would. Atoms over 5.2 Å to the side of the first contact have a weaker friction, which takes up what would have spread sideways, unless the projectile has touched them or they're off their sites. Spin-polarised states are tried as atoms come loose, but only for H and for those with two or more unpaired electrons when free, and not always for fast ones, which can be taken out from 1 Å beyond a bond's length. If a trial's state is lower, and the atom or group that gains the moment is loose, that gets the difference back as motion, having been pulled back by too high a state. Otherwise the difference is lost. Whatever comes clear of the slab is taken out of the cell, and its energy is corrected for the rest of its way by calculating it and the slab apart. The run ends 60 fs after the last atom had 1 eV or was on its way out, or at a limit of time or steps. It goes on for up to 510 fs after the hardest collision while a halogen, or a projectile heavier than He, is driven in and most of the energy is potential, since it may then rebound. This one first stopped at 151 fs, and was continued in case a displaced atom had been slow only at its turning point. If a bond has changed, an atom other than H is over 2 Å from its place, or the slab has gained or lost an atom, it's then relaxed with its back held, which is a sudden quench.", "surface": "The slab was cut from the bulk crystal, with 5 atomic layers. The lowest 2 are held at the bulk's places. For this impact it was repeated sideways, to 2.58 times the area. The cell is Cu₁₅₅, over 170 Å², and 8.2 Å thick. Here only 31 atoms count as its back, and the rest are free.", "known_errors": "This is one trajectory, and no yield or mean. The first collision changes smoothly with the aim and the energy, but what leaves and what damage stays can change wholly with a shift of a few tenths of an Å, as a real surface's vibrations would bring. The surface is undamaged, where one under a plasma is soon disordered. The electrons stay in their ground state, so an ion's neutralisation energy and any heating of the electrons are left out. Along the part of its path that lies no more than 1 Å outside the slab, Lindhard and Scharff's formula puts the projectile's loss to them at 0.9 eV (3% of its energy), which is only a rough guide for so slow an atom. The usual cells' sizes and frictions were tested with the learned potential NEP89 and a ZBL repulsion, on 780 impacts of Ar at 25 to 75 eV on 13 surfaces, against cells of about 800 to 1,500 atoms, which for the amorphous ones were wider but no deeper. The projectile's fate was the same in 97%, and the energy that it kept differed by a mean 0.4% of the impact's. Where either cell lost an atom off its top, both lost as many in about 70%. The counts of broken bonds differed by 28% of their mean. In r²SCAN this method passed our check against measured scattering and trapping of noble gases on Pt and W, which doesn't test damage or sputtering. For Xe of 4 to 14 eV on Pt(111), the 89 of 96 trajectories that left at the measured angles lost a mean 47% of their energy, against 53% measured at 800 K (Rettner, Barker and Bethune, Phys. Rev. Lett. 67, 2183 (1991), read off a later replot). Their mean error was 11% of the loss, and 34% of its larger changes, of which 94% had the right sign. That met the mark that we had set beforehand. Of He atoms of 8, 15 and 25 eV on W(100), in a narrower cell of 64 atoms with the c(2×2) reconstruction, 0 of 32, 4 of 32, 9 of 32 weren't reflected, which a thin slab and a short run overstate, against 1%, 6%, 20% measured (van Gorkum and Kornelsen, Radiat. Eff. 52, 25 (1980)). That met the mark that we had set beforehand.", "depths": "Depths count down from the host's top, which is the highest atom of its own elements in the slab at rest, outside any loose molecule, and are negative above that. Bonds are judged by distance.", "first_atoms_near_the_line_of_flight_in_r²SCAN": [{"atom": "Cu", "depth_Å": 0.0, "off_the_line_by_Å": 0.71, "bonded_to": "9 Cu", "its_shortest_bond_Å": 2.51, "Bader_charge_e": -0.03}, {"atom": "Cu", "depth_Å": 0.0, "off_the_line_by_Å": 1.9, "bonded_to": "9 Cu", "its_shortest_bond_Å": 2.51, "Bader_charge_e": -0.03}, {"atom": "Cu", "depth_Å": 0.0, "off_the_line_by_Å": 1.96, "bonded_to": "9 Cu", "its_shortest_bond_Å": 2.51, "Bader_charge_e": -0.03}, {"atom": "Cu", "depth_Å": 2.08, "off_the_line_by_Å": 0.74, "bonded_to": "12 Cu", "its_shortest_bond_Å": 2.51, "Bader_charge_e": 0.03}], "outcome_in_r²SCAN": "The Ne is reflected, and keeps 9.41 eV (37.6% of its energy). Nothing else leaves within 533 fs. No bond is left broken or new.", "the_trajectory_in_r²SCAN": {"fs": 533, "steps": 139, "the_projectile's_greatest_depth_Å": -0.65, "its_closest_approaches_Å": {"Cu": 1.23}, "what_came_clear": [{"what": "Ne", "through": "the top", "clear_after_fs": 75, "kinetic_energy_far_away_eV": 9.41, "degrees_from_the_normal": 34, "turned_by_degrees": 146, "cost_of_the_rest_of_its_way_when_taken_out_eV": 0.01}], "greatest_kinetic_energy_of_one_of_the_slab's_atoms_eV": {"Cu": {"in_the_trajectory": 9.31, "from_a_head-on_collision_of_two_free_atoms": 18.29}}, "where_the_energy_is_at_the_end_eV": {"the_motion_of_all_that_left": 9.41, "the_motion_of_all_that_stayed": 3.42, "potential_energy": 3.72, "taken_up_by_friction": 8.66, "lost_by_the_total's_error": -0.21}, "some_steps": {"columns": ["fs", "the projectile's depth, Å", "its kinetic energy, eV", "its nearest atom, Å", "the slab's kinetic energy, eV", "the potential energy, eV"], "rows": [[0.8, -3.42, 25.01, "Cu 3.50", 0.0, -0.01], [5.0, -2.77, 24.94, "Cu 2.86", 0.0, 0.02], [9.3, -2.12, 24.52, "Cu 2.24", 0.0, 0.38], [13.6, -1.47, 21.76, "Cu 1.64", 0.02, 3.02], [18.7, -0.86, 7.93, "Cu 1.23", 2.14, 14.89], [19.9, -0.79, 6.5, "Cu 1.24", 3.69, 14.74], [28.4, -0.67, 6.76, "Cu 1.58", 10.24, 7.86], [36.7, -0.99, 7.14, "Cu 1.79", 10.62, 7.05], [44.2, -1.49, 8.68, "Cu 2.23", 9.35, 6.79], [51.3, -2.02, 9.18, "Cu 2.55", 9.04, 6.61], [65.0, -3.1, 9.39, "Cu 3.25", 7.19, 8.29], [71.9, -3.64, 9.4, "Cu 3.73", 6.49, 8.97], [114.7, null, null, null, 4.27, 10.66], [533.2, null, null, null, 3.42, 3.72]]}}, "the_hardest_collision": {"about": "The step with the greatest force on the projectile, before anything had left. Its potential energy counts from the slab at rest and the projectile far away, and is a single point in each method on r²SCAN's structures. ", "fs": 18.7, "depth_Å": -0.86, "nearest_atom": "Cu", "distance_Å": 1.23, "the_projectile's_kinetic_energy_eV": 7.93, "potential_energy_eV": {"r²SCAN": 14.89, "r²SCAN+rVV10": 14.77, "PBEsol": 14.47, "RPBE": 15.87}, "the_methods'_spread": "1.40 eV, which is 6% of the impact's energy"}, "starting_structure": {"about": "36 atoms at and beneath the first contact, relaxed in r²SCAN. All places are in Cartesian Å, with x and y from the aim, and z from the host's top. The line of flight crosses x = y = 0 at z = 2.00.", "cell": [[13.081, 5.035, 0.0], [-10.901, 8.811, 0.0], [0.0, 0.0, 22.2]], "atoms": ["Cu -0.71 -0.04 0.00", "Cu 1.46 1.22 0.00", "Cu 1.47 -1.31 0.00", "Cu -0.72 2.47 0.00", "Cu -0.72 -2.56 0.00", "Cu -2.90 1.22 0.00", "Cu -2.89 -1.30 0.00", "Cu 3.65 -0.04 0.00", "Cu 1.47 3.74 0.00", "Cu 1.47 -3.82 0.00", "Cu 3.65 2.48 0.00", "Cu 3.65 -2.56 0.00", "Cu -2.90 3.74 0.00", "Cu -2.89 -3.82 0.00", "Cu -0.71 4.99 0.00", "Cu -5.08 -0.04 0.00", "Cu -0.71 -5.07 0.00", "Cu 0.74 -0.04 -2.08", "Cu -1.44 1.22 -2.08", "Cu -1.44 -1.30 -2.08", "Cu 0.74 2.48 -2.08", "Cu 0.74 -2.56 -2.08", "Cu 2.92 1.22 -2.08", "Cu 2.92 -1.30 -2.08", "Cu -3.61 -0.04 -2.08", "Cu -1.44 3.74 -2.08", "Cu -1.44 -3.82 -2.08", "Cu -3.62 2.47 -2.08", "Cu -3.63 -2.56 -2.08", "Cu 2.92 3.74 -2.08", "Cu 0.01 1.22 -4.16", "Cu 0.01 -1.30 -4.15", "Cu -2.17 -0.04 -4.16", "Cu 2.20 -0.04 -4.16", "Cu -2.16 2.48 -4.16", "Cu 2.19 2.48 -4.15"]}, "run_times": ["r²SCAN relaxation in VASP (155 atoms): 2,697 s on 32 vCPUs (Intel Xeon).", "single points of a free atom or molecule in VASP, in several spin states (r²SCAN) (1 atoms): 35 s on 16 vCPUs (AMD EPYC).", "a leg of a r²SCAN trajectory in VASP, 3 runs (156 atoms): 2,698 to 12,630 s each on 32 vCPUs (AMD EPYC, Intel Xeon).", "r²SCAN relaxation in VASP, after an impact (155 atoms): 5,205 s on 32 vCPUs (Intel Xeon).", "single points in VASP (r²SCAN, r²SCAN+rVV10, PBEsol, RPBE), 2 runs (155 to 156 atoms): 1,257 to 1,386 s each on 32 vCPUs (AMD EPYC).", "single points of a free atom or molecule in VASP, in several spin states (r²SCAN, r²SCAN+rVV10, PBEsol, RPBE) (1 atoms): 72 s on 16 vCPUs (AMD EPYC).", "r²SCAN single point in VASP, with Bader's charges by critic2 (155 atoms): 992 s on 32 vCPUs (Intel Xeon)."]}